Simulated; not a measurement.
{"formula": "CsRbSiSe2S", "space_group": "C2/m", "property": "relaxed structure and formation energy", "method": {"name": "r²SCAN+rVV10", "program": "dft"}, "notes": ["A learned potential took the relaxation's first steps, and DFT finished it. No distortion of lower symmetry was looked for, except any that an order of spins or orbitals brings, so the crystal may be unstable against one.", "The hull is built from a list of measured and predicted phases of these elements, in the same method. Most of those were relaxed by a learned potential and then loosely by DFT, which in a few left the potential's cell as it was.", "A label such as Se1 counts that element's sites, in the structure's order.", "The formation energy is relative to bcc Cs, bcc Rb, diamond Si, trigonal Se and orthorhombic S₈.", "Our list of phases has no other structure of this formula, so none was compared.", "The gap in r²SCAN+rVV10 is typically 20 to 30% too narrow, by our tests."], "values": {"formation_energy_eV_per_atom": -1.23, "energy_above_hull_meV_per_atom": 0, "cohesive_energy_eV_per_atom": 3.71, "band_gap_eV": 2.89, "gap_is_direct": false, "least_direct_gap_eV": 2.94, "density_g_per_cm3": 3.62, "volume_Å3_per_atom": 33.36, "magnetic_order": "none", "dimensions_of_bonding": 3, "is_polar": false, "nearest_neighbours_Å": {"Si–S": 2.21, "Si–Se": 2.21, "Rb–Se": 3.39, "Cs–Se": 3.58}, "neighbours": {"Cs": "5 Se at 3.58 to 3.66 Å and 2 S at 3.82 Å [2 more S at 4.58 Å]", "Rb": "5 Se (2 at 3.39, 1 at 3.44 and 2 at 3.58 Å) and 2 S at 3.60 Å", "Si": "2 S at 2.21 Å and 2 Se at 2.21 and 2.22 Å [SiS₂Se₂ tetrahedron, angles 94 to 115°]", "Se1": "1 Si at 2.21 Å, 3 Rb (1 at 3.44 and 2 at 3.58 Å) and 2 Cs at 3.58 and 3.66 Å", "Se2": "1 Si at 2.22 Å, 2 Rb at 3.39 Å and 3 Cs (2 at 3.60 and 1 at 3.63 Å)", "S": "2 Si at 2.21 Å (86° apart), 2 Rb at 3.60 Å and 2 Cs at 3.82 Å"}, "shortest_distances_of_other_pairs_Å": {"Si–Si": 3.0}, "lowest_mixture_of_other_formulas": [{"formula": "Cs2SiSe2S", "space_group": "C2/m", "share_of_atoms": 0.5, "formation_energy_eV_per_atom": -1.249, "structure_is_from": "OQMD"}, {"formula": "Rb2SiSe2S", "space_group": "C2/m", "share_of_atoms": 0.5, "formation_energy_eV_per_atom": -1.211, "structure_is_from": "OQMD"}], "energy_above_that_mixture_meV_per_atom": 0}, "structure": {"cell": {"a": 13.957, "b": 7.126, "c": 10.135, "beta": 127.42}, "sites": [["Cs", "4i", 0.2093, 0, 0.8199], ["Rb", "4i", 0.4203, 0, 0.6477], ["Si", "4i", 0.1131, 0, 0.1762], ["Se", "4i", 0.1101, 0, 0.3921], ["Se", "4i", 0.2952, 0, 0.2373], ["S", "4g", 0, 0.2273, 0]], "relaxed_in": "r²SCAN+rVV10", "before_relaxation": {"source": "a calculated one from the Open Quantum Materials Database", "space_group": "C2/m", "cell": {"a": 14.35, "b": 7.26, "c": 10.377, "beta": 127.54}, "sites": [["Cs", "4i", 0.2009, 0, 0.8128], ["Rb", "4i", 0.4171, 0, 0.636], ["Si", "4i", 0.1113, 0, 0.1716], ["Se", "4i", 0.1117, 0, 0.3879], ["Se", "4i", 0.2894, 0, 0.228], ["S", "4g", 0, 0.2245, 0]]}}, "notes_on_the_results": {"notes": ["Through its 2 Se and 2 S, Si shares an edge with 1 Si. That count leaves out Cs and Rb.", "No moments survive from a start with parallel spins.", "The band gap is indirect, from Γ to the zone-boundary point k = (1, 0, −0.5). The least direct gap lies at the zone-boundary point k = (1, 0, −0.5). Here k is in the reciprocal axes of the conventional cell."], "on_the_method": {"known_error": "On compounds with a large volume per atom in our tests, it missed measured formation enthalpies by 0.06 eV per atom and volumes by 1.7% on average. Its competing phases and elements may have used any of our builds. Put on one zero, their energies agreed within 0.13 meV per atom in nine of ten, but about one magnetic run in fifty ended in another state."}}, "run_times": {"relaxation_and_ground_state": ["The learned potential PET-MAD, first guess at the structure, which DFT may not use (12 atoms): 11 s on 4 vCPUs (Intel Xeon).", "r²SCAN+rVV10 single point (12 atoms, 24 k-points, spin-polarised): 17 s on 4 vCPUs (AMD EPYC).", "r²SCAN+rVV10 single point (12 atoms, 108 k-points): 9 s on 16 vCPUs (Intel Xeon).", "r²SCAN+rVV10 relaxation (12 atoms, 24 k-points, 6 steps): 11 s on 16 vCPUs (AMD EPYC).", "r²SCAN+rVV10 single point with band energies, 2 runs (12 atoms, 30 k-points): 6 s (bands at 21 k-points) and 19 s (bands at 62 k-points) on 16 vCPUs.", "Together these used 14 vCPU-minutes."]}}